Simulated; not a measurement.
{"formula": "SrGeOS2", "space_group": "P2_12_12_1", "property": "band gap", "method": {"name": "HSE06, without phonons or spin–orbit coupling, but for the values that name the coupling", "program": "dft"}, "values": {"band_gap_eV": 4.39, "gap_type": "direct", "valence_top_at": "Γ", "conduction_bottom_at": "Γ", "least_direct_gap_eV": 4.39, "band_gap_with_spin_orbit_eV": 4.39}, "measured": ["Measured: band gap 3.9 eV (298 K, UV-vis diffuse reflectance)."], "structure": {"cell": {"a": 4.69, "b": 8.106, "c": 12.205}, "sites": [["Sr", "4a", 0.1114, 0.0799, 0.1434], ["Ge", "4a", 0.2392, 0.3436, 0.5687], ["O", "4a", 0.022, 0.823, 0.0372], ["S", "4a", 0.0909, 0.4158, 0.0312], ["S", "4a", 0.1086, 0.2622, 0.7299]], "relaxed_in": "r²SCAN", "starting_structure": "a guess, made by putting other elements into another crystal's structure, and relaxing or resizing it with learned potentials"}, "ground_state": {"method": "r²SCAN", "program": "dft", "energy_above_hull_meV_per_atom": 0, "band_gap_eV": 3.74, "magnetic_order": "none"}, "notes_on_the_results": {"notes": ["Spin–orbit coupling doesn't change the gap in r²SCAN on this structure, and so is taken not to change HSE06's."], "on_the_method": {"known_error": "In our tests on crystals other than halides to which it gave 4 to 6 eV, HSE06 missed 14 measured band gaps by 0.4 eV on average, nearly always too narrow, and 28 edges of absorption by as much, either way."}}, "run_times": {"this_property": ["HSE06 single point with band energies (20 atoms, 18 k-points, bands at 7 k-points): 45 s on 16 vCPUs (AMD EPYC).", "r²SCAN+SOC single point with band energies (20 atoms, 24 k-points, with a search for the band edges over many further k-points): 2.9 min on 16 vCPUs (AMD EPYC).", "Together these used 58 vCPU-minutes.", "Of these, the runs added for a study of the band edges with spin–orbit coupling (methods run: r²SCAN+SOC) used 46 vCPU-minutes.", "A calculation may also rest on runs that weren't added for it."]}}